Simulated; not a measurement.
{"film": "amorphous InGaZnO₄", "defect": "one H in an oxygen vacancy", "method": "Plane-wave PAW DFT in VASP 6.6.1, with the potentials In_d, Ga_d_GW, Zn, O and H, at 450 eV, in a periodic amorphous cell of about 72 metal atoms, made self-consistent at the one k-point (¼, ¼, ¼). Each run begins with a rough one in PBEsol, which in a charged cell gives a BRMIX warning, as it starts from neutral atoms. Every run is a single point at a structure that r²SCAN relaxed in our DFT code, in a cell that a learned potential had quenched. A defect's structure is a minimum from a search about one site. It needn't be the lowest there, nor its charge the stable one. The cell has one defect for about 100 O, and a uniform background cancels any charge. Its O are matched to the perfect film's by the least movement, which also names any vacant site, and a distance from the defect is from the nearest of that site and its H. r²SCAN and LAK are meta-GGAs, and HSE06 is a screened hybrid. A quadrupole coupling, as NMR sees it, is C_Q = eQV_zz/h, where V_zz is the largest principal value in size of the electric field gradient at the nucleus, with the atoms at rest and no spin. η is that tensor's asymmetry, from 0 to 1, and near 1 the sign of C_Q means little. Q is 2.85783 for ²H, −25.58 for ¹⁷O, 772 for ¹¹⁵In, 107 for ⁷¹Ga and 122 for ⁶⁷Zn, in mb (Pyykkö, Mol. Phys. 116, 1328, 2018), the last good to 8%. The cores are frozen, so their polarisation is left out. The atoms described are any H, any hydroxyl's O, the nearest metal to any H on metal and, where electrons are trapped, the nearby metal or pair of metals whose spheres gain most s electrons in r²SCAN. Beside an H, those must also match the metals that hold the electrons in our DFT code. If that leaves no O or no metal, the most changed one is added, which is that within 4 Å whose 1s level the defect moves most, up or down. In, Ga and Zn count as bonded to O within 2.65, 2.35 and 2.5 Å, and to H within 2.45, 2.2 and 2.25, and H to O within 1.3.", "film's_making": "The film is modelled by 8 cubic, periodic and stoichiometric cells of 168 atoms, with no surface and no hydrogen of their own. A learned potential cooled each from a melt, at 10 K/ps from 1,900 to 700 K, at no pressure. r²SCAN relaxed the cells to zero pressure, though a cube keeps a shear stress of about 1 GPa, and aged them: it put a vacancy (neutral, and +2) or a proton at each O, or a hydride beside each metal atom, relaxed, undid that and relaxed again, and kept any form that was over 0.04 eV lower with no O–O or metal–metal bond. A wider search can still find lower ones. A sputtered or ALD film isn't made so, and its structure may differ.", "known_errors": "Against PySCF's r²SCAN with all electrons in 11 small molecules, the gradients at In, Ga and Zn were on average 10 to 12% too small with the usual potentials, and 2 to 4% with semicore ones, which free the next s and p shells. With either they were about 4% too small at O, and 3% too large at H. In four cells of amorphous InGaZnO₄, semicore potentials raised In's by 10%, Ga's by 9% and Zn's by 4%. No value here is corrected for that. In five defects' cells with the usual potentials, a cutoff of 600 eV or four k-points moved an element's in r²SCAN by under 1% on average. No larger cell was tried, and no second code has repeated a film.", "lab_check": "Against seven measured couplings of Zn, Ga and O in crystalline oxides and hydroxides, r²SCAN's median miss was 20%, which misses our bar of 15%, LAK's 20% and HSE06's 18%. r²SCAN's were 20 to 26% too small at three Ga, 43% at the one Zn, and up to 17% too large at three O. With semicore potentials, which we tried afterwards, its median miss was 18%. We found none at In or H, or in a film.", "series": "Quadrupole couplings: single H atoms in oxygen vacancies in amorphous InGaZnO₄", "cell": {"name": "cell 8, site 101", "atoms_with_no_defect": "In24 Ga24 Zn24 O96", "side_Å": 12.92, "film's_density_g/cm³": 5.84}, "charge": "−1", "hydrogen_is": "H on metal", "metals_about_the_vacant_site_in_the_perfect_film": "In2Zn2", "atoms_within_4_Å_of_the_defect_or_described_below,_by_their_numbers_in_this_cell,_xyz_in_Å": "the vacant site: 0.51 -0.27 -0.01; H 167: 0.00 0.00 0.00; Zn 69: -0.23 -1.51 0.65; In 11: -1.78 0.94 -0.28; Zn 59: 1.56 1.53 -0.67; In 20: 2.04 -1.20 -1.40; O 85: -0.25 2.47 -0.03; O 114: 0.81 -2.83 -0.33; O 115: 2.42 1.08 1.11; O 132: 0.22 -0.91 2.55; O 74: -1.73 -0.16 -2.05; O 126: -2.30 -1.39 0.35; O 142: 1.20 0.73 -2.50; O 164: -2.02 1.14 1.88; Zn 62: 1.46 0.61 2.77; Ga 42: -1.43 -0.21 3.07; Zn 57: -0.65 2.77 1.92; Zn 54: -0.65 0.81 -3.34; Ga 40: -2.83 -1.53 -1.60; O 149: 3.68 -2.48 0.08", "about_this_form": ["In r²SCAN this form's highest filled level lies over the conduction edge or within 0.3 eV of it, so in a larger cell the band may take its electrons.", "The perfect film here is a lower form of the cell, to which the search for this defect led.", "Its H is bonded as at charge +1, and metals nearby trap the two further electrons. Except in Ga-rich films with no In, such forms nearly always lie over their site's form at +1 in HSE06, even with the Fermi level at the conduction edge.", "The film doesn't go back once this defect is undone, so its changes include a lasting rearrangement."], "nuclei": [{"nucleus": "²H of atom 167", "is": "an H on metal", "neighbours_(and_how_many_O_each_metal_has)": "Zn at 1.66 Å (3 O), In at 2.03 Å (5 O); nearest O at 2.49 and 2.69 Å", "C_Q_MHz": {"r²SCAN": 0.046, "LAK": 0.047, "HSE06": 0.047}, "η": {"r²SCAN": 0.67, "LAK": 0.69, "HSE06": 0.67}}, {"nucleus": "¹⁷O of atom 74", "is": "the most changed O within 4 Å", "neighbours_(and_how_many_O_each_metal_has)": "Ga at 1.82 Å (5 O), Zn at 1.94 Å (4 O), In at 2.09 Å (5 O)", "from_the_defect_Å": 2.69, "in_the_perfect_film": "Ga at 1.92 Å (5 O), Zn at 2.01 Å (4 O), In at 2.24 Å (5 O), In at 2.26 Å (6 O)", "moved_from_there_Å": 0.51, "in_the_perfect_film_in_r²SCAN": {"C_Q_MHz": 2.83, "η": 0.91}, "C_Q_MHz": {"r²SCAN": 5.6, "LAK": 5.15, "HSE06": 5.85}, "η": {"r²SCAN": 0.38, "LAK": 0.4, "HSE06": 0.37}}, {"nucleus": "⁶⁷Zn of atom 69", "is": "the nearest metal to an H on metal", "neighbours": "O at 1.94, 2.04 and 2.10 Å; H at 1.66 Å; nearest metal Ga at 3.00 Å", "from_the_defect_Å": 1.59, "in_the_perfect_film": "O at 1.96, 1.97, 2.01 and 2.20 Å; nearest metal Zn at 2.96 Å", "moved_from_there_Å": 1.4, "in_the_perfect_film_in_r²SCAN": {"C_Q_MHz": 38.8, "η": 0.34}, "C_Q_MHz": {"r²SCAN": -16.6, "LAK": -16.9, "HSE06": -17.5}, "η": {"r²SCAN": 0.42, "LAK": 0.43, "HSE06": 0.39}}, {"nucleus": "¹¹⁵In of atom 20", "is": "a metal with a share of the trapped electrons", "neighbours": "O at 2.19, 2.30, 2.37 and 2.56 Å; nearest metal Zn at 2.87 Å", "from_the_defect_Å": 2.26, "in_the_perfect_film": "O at 2.08, 2.13, 2.14, 2.21 and 2.24 Å; nearest metal Zn at 3.01 Å", "moved_from_there_Å": 1.38, "s_electrons_gained_in_r²SCAN": 0.31, "in_the_perfect_film_in_r²SCAN": {"C_Q_MHz": 310, "η": 0.47}, "C_Q_MHz": {"r²SCAN": -264, "LAK": -265, "HSE06": -274}, "η": {"r²SCAN": 0.36, "LAK": 0.35, "HSE06": 0.35}}], "other_atoms_within_4_Å": {"columns": "the atom (and its neighbours), its distance from the defect in Å, C_Q in MHz in the perfect film in r²SCAN, the same here in r²SCAN, LAK and HSE06, and η here in r²SCAN", "rows": ["In 11 (5 O and 1 H, was 6 O) 2.03 -106 245 243 262 0.42", "Zn 59 (4 O, was 5 O) 2.19 23.8 19.2 19.5 19.1 0.39", "O 85 (InGaZn2) 2.49 -1.53 1.43 1.35 1.50 0.82", "O 114 (In3Zn) 2.59 2.38 3.06 -2.76 3.37 0.95", "O 115 (InZn3) 2.60 1.73 1.50 1.43 1.45 0.54", "O 132 (GaZn3) 2.65 3.04 2.60 2.55 2.66 0.21", "O 126 (InGa2Zn, was InGa2) 2.71 5.00 3.65 3.46 3.74 0.36", "O 142 (InGaZn2) 2.78 -2.84 -2.71 -2.63 -3.04 0.91", "O 164 (InGaZn2) 2.99 -2.67 -3.12 -3.05 -3.22 0.66", "Zn 62 (4 O) 3.07 23.3 24.5 25.1 24.9 0.37", "Ga 42 (4 O) 3.39 8.0 -7.1 -7.2 -7.5 0.90", "Zn 57 (5 O, was 4 O) 3.43 23.6 24.2 24.7 24.6 0.34", "Zn 54 (4 O) 3.50 31.6 14.3 14.3 14.2 0.81", "Ga 40 (5 O) 3.60 13.5 13.9 14.2 14.5 0.54", "O 149 (In2GaZn, was InGaZn) 3.87 3.22 3.52 3.37 3.91 0.27"]}, "run_times": ["r²SCAN ground state, with core levels and field gradients, in VASP, 2 runs (168 atoms): 443 to 741 s each on 16 vCPUs (AMD EPYC, Intel Xeon).", "LAK ground state, with core levels and field gradients, in VASP (168 atoms): 666 s on 16 vCPUs (Intel Xeon).", "HSE06 ground state, with core levels and field gradients, in VASP (168 atoms): 3,138 s on 16 vCPUs (Intel Xeon)."]}